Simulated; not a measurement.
{"series": "Core levels of the products of the adsorption of COS on bare silicides and aluminides", "what_changes": "the compound", "about": "These values are gathered from the members' own records, and the series may have further members that aren't given here. A pair of members is compared in the methods that have both. The methods disagree on it if two put it in opposite orders, each by more than any stated margin, and it's otherwise too close to tell if one is within that margin. Signs are counted likewise. A percentage is null where the mean size is within the margin. Agreement between methods doesn't show that they're right.", "quantities": [{"quantity": "S 2p3/2 binding energy from the Fermi level, in eV", "methods_and_checks": ["Plane-wave PAW DFT in VASP 6.6.1, as the difference of total energies with and without a core hole, corrected on a surface for the hole's periodic images. Each functional takes the same structure, which r²SCAN+rVV10 in our DFT code relaxed, mostly from a learned potential's proposal. Each element's binding energies are tied to one measured line, so the functionals' agreement on their size shows little, and it's their changes between members that test them. The runs have a frozen core, and on our test molecules r²SCAN's 2p shifts of Al, Si, P and S were on average 6 to 7% larger than all-electron PySCF's, by up to 0.6 eV, and some metals' were off by as large a share or more. A small shift whose initial- and final-state parts nearly cancel can be off by a larger one. A member with unlike atoms of an element gives the sort that its note names. Unless the quantity names an element, that atom can be of another element from one member to the next, as the one that binds comes first. Outside metals each face has its own zero, its vacuum level, so a change of binding energy between faces includes that of their potentials, and spectra wouldn't show it as it stands. Members can differ in their site and coverage, and their own records have the known errors."], "members": [{"member": "bare CoSi₂(111), ending in a Si–Co–Si trilayer", "note": "2p3/2 of S, bonded to 2 Si and Co of the surface; its sort is unchecked against measurements", "r²SCAN": 161.24, "RPBE": 161.32, "PBEsol": 161.41}, {"member": "bare NiAl(110)", "note": "2p3/2 of S, bonded to 2 Ni and 2 Al of the surface; its sort is unchecked against measurements", "r²SCAN": 161.43, "RPBE": 161.53, "PBEsol": 161.63}, {"member": "bare RuAl(110)", "note": "2p3/2 of S, bonded to 2 Ru and Al of the surface; its sort is unchecked against measurements", "r²SCAN": 161.31, "RPBE": 161.4, "PBEsol": 161.5}], "agreement": {"margin": 0.1, "all methods": {"on_each_member's_sign": {"agree": 3, "disagree": 0}, "on_each_pair's_order": {"agree": 2, "disagree": 0, "too_close_to_tell": 1}}, "RPBE against r²SCAN": {"on_each_member's_sign": {"agree": 3, "disagree": 0}, "on_each_pair's_order": {"agree": 2, "disagree": 0, "too_close_to_tell": 1}, "mean_difference": 0.09, "mean_absolute_difference_as_percent_of_the_mean_size": 0.1, "mean_absolute_difference_in_changes_between_members_as_percent_of_their_mean_size": 10.5}, "PBEsol against r²SCAN": {"on_each_member's_sign": {"agree": 3, "disagree": 0}, "on_each_pair's_order": {"agree": 2, "disagree": 0, "too_close_to_tell": 1}, "mean_difference": 0.187, "mean_absolute_difference_as_percent_of_the_mean_size": 0.1, "mean_absolute_difference_in_changes_between_members_as_percent_of_their_mean_size": 15.8}}}, {"quantity": "shift from free COS's S bonded to C, in eV", "methods_and_checks": ["Plane-wave PAW DFT in VASP 6.6.1, as the difference of total energies with and without a core hole, corrected on a surface for the hole's periodic images. Each functional takes the same structure, which r²SCAN+rVV10 in our DFT code relaxed, mostly from a learned potential's proposal. Each element's binding energies are tied to one measured line, so the functionals' agreement on their size shows little, and it's their changes between members that test them. The runs have a frozen core, and on our test molecules r²SCAN's 2p shifts of Al, Si, P and S were on average 6 to 7% larger than all-electron PySCF's, by up to 0.6 eV, and some metals' were off by as large a share or more. A small shift whose initial- and final-state parts nearly cancel can be off by a larger one. A member with unlike atoms of an element gives the sort that its note names. Unless the quantity names an element, that atom can be of another element from one member to the next, as the one that binds comes first. Outside metals each face has its own zero, its vacuum level, so a change of binding energy between faces includes that of their potentials, and spectra wouldn't show it as it stands. Members can differ in their site and coverage, and their own records have the known errors."], "members": [{"member": "bare CoSi₂(111), ending in a Si–Co–Si trilayer", "note": "2p3/2 of S, bonded to 2 Si and Co of the surface; counted from free COS's S bonded to C; its sort is unchecked against measurements", "r²SCAN": -4.16, "RPBE": -4.2, "PBEsol": -4.09}, {"member": "bare NiAl(110)", "note": "2p3/2 of S, bonded to 2 Ni and 2 Al of the surface; counted from free COS's S bonded to C; its sort is unchecked against measurements", "r²SCAN": -4.43, "RPBE": -4.43, "PBEsol": -4.26}, {"member": "bare RuAl(110)", "note": "2p3/2 of S, bonded to 2 Ru and Al of the surface; counted from free COS's S bonded to C; its sort is unchecked against measurements", "r²SCAN": -4.63, "RPBE": -4.59, "PBEsol": -4.4}], "agreement": {"margin": 0.1, "all methods": {"on_each_member's_sign": {"agree": 3, "disagree": 0}, "on_each_pair's_order": {"agree": 3, "disagree": 0}}, "RPBE against r²SCAN": {"on_each_member's_sign": {"agree": 3, "disagree": 0}, "on_each_pair's_order": {"agree": 3, "disagree": 0}, "mean_difference": 0.0, "mean_absolute_difference_as_percent_of_the_mean_size": 0.6, "mean_absolute_difference_in_changes_between_members_as_percent_of_their_mean_size": 17.0}, "PBEsol against r²SCAN": {"on_each_member's_sign": {"agree": 3, "disagree": 0}, "on_each_pair's_order": {"agree": 3, "disagree": 0}, "mean_difference": 0.157, "mean_absolute_difference_as_percent_of_the_mean_size": 3.6, "mean_absolute_difference_in_changes_between_members_as_percent_of_their_mean_size": 34.0}}}, {"quantity": "C 1s binding energy from the Fermi level, in eV", "methods_and_checks": ["Plane-wave PAW DFT in VASP 6.6.1, as the difference of total energies with and without a core hole, corrected on a surface for the hole's periodic images. Each functional takes the same structure, which r²SCAN+rVV10 in our DFT code relaxed, mostly from a learned potential's proposal. Each element's binding energies are tied to one measured line, so the functionals' agreement on their size shows little, and it's their changes between members that test them. The runs have a frozen core, and on our test molecules r²SCAN's 2p shifts of Al, Si, P and S were on average 6 to 7% larger than all-electron PySCF's, by up to 0.6 eV, and some metals' were off by as large a share or more. A small shift whose initial- and final-state parts nearly cancel can be off by a larger one. A member with unlike atoms of an element gives the sort that its note names. Unless the quantity names an element, that atom can be of another element from one member to the next, as the one that binds comes first. Outside metals each face has its own zero, its vacuum level, so a change of binding energy between faces includes that of their potentials, and spectra wouldn't show it as it stands. Members can differ in their site and coverage, and their own records have the known errors."], "members": [{"member": "bare CoSi₂(111), ending in a Si–Co–Si trilayer", "note": "1s of C in CO, bonded to O, and to Co of the surface; its sort is unchecked against measurements", "r²SCAN": 286.01, "RPBE": 285.86, "PBEsol": 286.07}, {"member": "bare NiAl(110)", "note": "1s of C in CO, bonded to O, and to Ni of the surface; its sort is unchecked against measurements", "r²SCAN": 286.18, "RPBE": 286.01, "PBEsol": 286.22}, {"member": "bare RuAl(110)", "note": "1s of C in CO, bonded to O, and to Ru of the surface; its sort is unchecked against measurements", "r²SCAN": 285.65, "RPBE": 285.52, "PBEsol": 285.72}], "agreement": {"margin": 0.1, "all methods": {"on_each_member's_sign": {"agree": 3, "disagree": 0}, "on_each_pair's_order": {"agree": 3, "disagree": 0}}, "RPBE against r²SCAN": {"on_each_member's_sign": {"agree": 3, "disagree": 0}, "on_each_pair's_order": {"agree": 3, "disagree": 0}, "mean_difference": -0.15, "mean_absolute_difference_as_percent_of_the_mean_size": 0.1, "mean_absolute_difference_in_changes_between_members_as_percent_of_their_mean_size": 7.5}, "PBEsol against r²SCAN": {"on_each_member's_sign": {"agree": 3, "disagree": 0}, "on_each_pair's_order": {"agree": 3, "disagree": 0}, "mean_difference": 0.0567, "mean_absolute_difference_as_percent_of_the_mean_size": 0.0, "mean_absolute_difference_in_changes_between_members_as_percent_of_their_mean_size": 5.7}}}, {"quantity": "shift from free COS's C bonded to O and S, in eV", "methods_and_checks": ["Plane-wave PAW DFT in VASP 6.6.1, as the difference of total energies with and without a core hole, corrected on a surface for the hole's periodic images. Each functional takes the same structure, which r²SCAN+rVV10 in our DFT code relaxed, mostly from a learned potential's proposal. Each element's binding energies are tied to one measured line, so the functionals' agreement on their size shows little, and it's their changes between members that test them. The runs have a frozen core, and on our test molecules r²SCAN's 2p shifts of Al, Si, P and S were on average 6 to 7% larger than all-electron PySCF's, by up to 0.6 eV, and some metals' were off by as large a share or more. A small shift whose initial- and final-state parts nearly cancel can be off by a larger one. A member with unlike atoms of an element gives the sort that its note names. Unless the quantity names an element, that atom can be of another element from one member to the next, as the one that binds comes first. Outside metals each face has its own zero, its vacuum level, so a change of binding energy between faces includes that of their potentials, and spectra wouldn't show it as it stands. Members can differ in their site and coverage, and their own records have the known errors."], "members": [{"member": "bare CoSi₂(111), ending in a Si–Co–Si trilayer", "note": "1s of C in CO, bonded to O, and to Co of the surface; counted from free COS's C bonded to O and S; its sort is unchecked against measurements", "r²SCAN": -4.1, "RPBE": -4.12, "PBEsol": -3.96}, {"member": "bare NiAl(110)", "note": "1s of C in CO, bonded to O, and to Ni of the surface; counted from free COS's C bonded to O and S; its sort is unchecked against measurements", "r²SCAN": -4.39, "RPBE": -4.41, "PBEsol": -4.2}, {"member": "bare RuAl(110)", "note": "1s of C in CO, bonded to O, and to Ru of the surface; counted from free COS's C bonded to O and S; its sort is unchecked against measurements", "r²SCAN": -5.0, "RPBE": -4.93, "PBEsol": -4.71}], "agreement": {"margin": 0.1, "all methods": {"on_each_member's_sign": {"agree": 3, "disagree": 0}, "on_each_pair's_order": {"agree": 3, "disagree": 0}}, "RPBE against r²SCAN": {"on_each_member's_sign": {"agree": 3, "disagree": 0}, "on_each_pair's_order": {"agree": 3, "disagree": 0}, "mean_difference": 0.01, "mean_absolute_difference_as_percent_of_the_mean_size": 0.8, "mean_absolute_difference_in_changes_between_members_as_percent_of_their_mean_size": 10.0}, "PBEsol against r²SCAN": {"on_each_member's_sign": {"agree": 3, "disagree": 0}, "on_each_pair's_order": {"agree": 3, "disagree": 0}, "mean_difference": 0.207, "mean_absolute_difference_as_percent_of_the_mean_size": 4.6, "mean_absolute_difference_in_changes_between_members_as_percent_of_their_mean_size": 16.7}}}, {"quantity": "O 1s binding energy from the Fermi level, in eV", "methods_and_checks": ["Plane-wave PAW DFT in VASP 6.6.1, as the difference of total energies with and without a core hole, corrected on a surface for the hole's periodic images. Each functional takes the same structure, which r²SCAN+rVV10 in our DFT code relaxed, mostly from a learned potential's proposal. Each element's binding energies are tied to one measured line, so the functionals' agreement on their size shows little, and it's their changes between members that test them. The runs have a frozen core, and on our test molecules r²SCAN's 2p shifts of Al, Si, P and S were on average 6 to 7% larger than all-electron PySCF's, by up to 0.6 eV, and some metals' were off by as large a share or more. A small shift whose initial- and final-state parts nearly cancel can be off by a larger one. A member with unlike atoms of an element gives the sort that its note names. Unless the quantity names an element, that atom can be of another element from one member to the next, as the one that binds comes first. Outside metals each face has its own zero, its vacuum level, so a change of binding energy between faces includes that of their potentials, and spectra wouldn't show it as it stands. Members can differ in their site and coverage, and their own records have the known errors."], "members": [{"member": "bare CoSi₂(111), ending in a Si–Co–Si trilayer", "note": "1s of O in CO, bonded to C; its sort is unchecked against measurements", "r²SCAN": 531.96, "RPBE": 531.95, "PBEsol": 532.05}, {"member": "bare NiAl(110)", "note": "1s of O in CO, bonded to C; its sort is unchecked against measurements", "r²SCAN": 532.38, "RPBE": 532.34, "PBEsol": 532.43}, {"member": "bare RuAl(110)", "note": "1s of O in CO, bonded to C; its sort is unchecked against measurements", "r²SCAN": 531.7, "RPBE": 531.7, "PBEsol": 531.79}], "agreement": {"margin": 0.1, "all methods": {"on_each_member's_sign": {"agree": 3, "disagree": 0}, "on_each_pair's_order": {"agree": 3, "disagree": 0}}, "RPBE against r²SCAN": {"on_each_member's_sign": {"agree": 3, "disagree": 0}, "on_each_pair's_order": {"agree": 3, "disagree": 0}, "mean_difference": -0.0167, "mean_absolute_difference_as_percent_of_the_mean_size": 0.0, "mean_absolute_difference_in_changes_between_members_as_percent_of_their_mean_size": 5.9}, "PBEsol against r²SCAN": {"on_each_member's_sign": {"agree": 3, "disagree": 0}, "on_each_pair's_order": {"agree": 3, "disagree": 0}, "mean_difference": 0.0767, "mean_absolute_difference_as_percent_of_the_mean_size": 0.0, "mean_absolute_difference_in_changes_between_members_as_percent_of_their_mean_size": 5.9}}}, {"quantity": "shift from free COS's O bonded to C, in eV", "methods_and_checks": ["Plane-wave PAW DFT in VASP 6.6.1, as the difference of total energies with and without a core hole, corrected on a surface for the hole's periodic images. Each functional takes the same structure, which r²SCAN+rVV10 in our DFT code relaxed, mostly from a learned potential's proposal. Each element's binding energies are tied to one measured line, so the functionals' agreement on their size shows little, and it's their changes between members that test them. The runs have a frozen core, and on our test molecules r²SCAN's 2p shifts of Al, Si, P and S were on average 6 to 7% larger than all-electron PySCF's, by up to 0.6 eV, and some metals' were off by as large a share or more. A small shift whose initial- and final-state parts nearly cancel can be off by a larger one. A member with unlike atoms of an element gives the sort that its note names. Unless the quantity names an element, that atom can be of another element from one member to the next, as the one that binds comes first. Outside metals each face has its own zero, its vacuum level, so a change of binding energy between faces includes that of their potentials, and spectra wouldn't show it as it stands. Members can differ in their site and coverage, and their own records have the known errors."], "members": [{"member": "bare CoSi₂(111), ending in a Si–Co–Si trilayer", "note": "1s of O in CO, bonded to C; counted from free COS's O bonded to C; its sort is unchecked against measurements", "r²SCAN": -3.17, "RPBE": -3.27, "PBEsol": -3.17}, {"member": "bare NiAl(110)", "note": "1s of O in CO, bonded to C; counted from free COS's O bonded to C; its sort is unchecked against measurements", "r²SCAN": -3.22, "RPBE": -3.32, "PBEsol": -3.17}, {"member": "bare RuAl(110)", "note": "1s of O in CO, bonded to C; counted from free COS's O bonded to C; its sort is unchecked against measurements", "r²SCAN": -3.98, "RPBE": -3.99, "PBEsol": -3.82}], "agreement": {"margin": 0.1, "all methods": {"on_each_member's_sign": {"agree": 3, "disagree": 0}, "on_each_pair's_order": {"agree": 2, "disagree": 0, "too_close_to_tell": 1}}, "RPBE against r²SCAN": {"on_each_member's_sign": {"agree": 3, "disagree": 0}, "on_each_pair's_order": {"agree": 2, "disagree": 0, "too_close_to_tell": 1}, "mean_difference": -0.07, "mean_absolute_difference_as_percent_of_the_mean_size": 2.0, "mean_absolute_difference_in_changes_between_members_as_percent_of_their_mean_size": 11.1}, "PBEsol against r²SCAN": {"on_each_member's_sign": {"agree": 3, "disagree": 0}, "on_each_pair's_order": {"agree": 2, "disagree": 0, "too_close_to_tell": 1}, "mean_difference": 0.07, "mean_absolute_difference_as_percent_of_the_mean_size": 2.0, "mean_absolute_difference_in_changes_between_members_as_percent_of_their_mean_size": 19.8}}}, {"quantity": "shift from the substrate's own line, of a surface atom that the species has changed, in eV", "methods_and_checks": ["Plane-wave PAW DFT in VASP 6.6.1, as the difference of total energies with and without a core hole, corrected on a surface for the hole's periodic images. Each functional takes the same structure, which r²SCAN+rVV10 in our DFT code relaxed, mostly from a learned potential's proposal. Each element's binding energies are tied to one measured line, so the functionals' agreement on their size shows little, and it's their changes between members that test them. The runs have a frozen core, and on our test molecules r²SCAN's 2p shifts of Al, Si, P and S were on average 6 to 7% larger than all-electron PySCF's, by up to 0.6 eV, and some metals' were off by as large a share or more. A small shift whose initial- and final-state parts nearly cancel can be off by a larger one. A member with unlike atoms of an element gives the sort that its note names. Unless the quantity names an element, that atom can be of another element from one member to the next, as the one that binds comes first. Outside metals each face has its own zero, its vacuum level, so a change of binding energy between faces includes that of their potentials, and spectra wouldn't show it as it stands. Members can differ in their site and coverage, and their own records have the known errors."], "members": [{"member": "bare CoSi₂(111), ending in a Si–Co–Si trilayer", "note": "2p3/2 of surface Co bonded to 7 Si, and to C of the species; its sort is unchecked against measurements", "r²SCAN": 0.57, "RPBE": 0.53, "PBEsol": 0.53}, {"member": "bare NiAl(110)", "note": "2p3/2 of surface Ni bonded to 6 Al and 4 Ni, and to C of the species; its sort is unchecked against measurements", "r²SCAN": 0.9, "RPBE": 0.84, "PBEsol": 0.83}, {"member": "bare RuAl(110)", "note": "3d5/2 of surface Ru bonded to 6 Al and 4 Ru, and to C of the species; its sort is unchecked against measurements", "r²SCAN": 0.61, "RPBE": 0.57, "PBEsol": 0.54}], "agreement": {"margin": 0.1, "all methods": {"on_each_member's_sign": {"agree": 3, "disagree": 0}, "on_each_pair's_order": {"agree": 2, "disagree": 0, "too_close_to_tell": 1}}, "RPBE against r²SCAN": {"on_each_member's_sign": {"agree": 3, "disagree": 0}, "on_each_pair's_order": {"agree": 2, "disagree": 0, "too_close_to_tell": 1}, "mean_difference": -0.0467, "mean_absolute_difference_as_percent_of_the_mean_size": 6.7, "mean_absolute_difference_in_changes_between_members_as_percent_of_their_mean_size": 6.1}, "PBEsol against r²SCAN": {"on_each_member's_sign": {"agree": 3, "disagree": 0}, "on_each_pair's_order": {"agree": 2, "disagree": 0, "too_close_to_tell": 1}, "mean_difference": -0.06, "mean_absolute_difference_as_percent_of_the_mean_size": 8.7, "mean_absolute_difference_in_changes_between_members_as_percent_of_their_mean_size": 9.1}}}]}